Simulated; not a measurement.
{"formula": "YbBiGeO5", "space_group": "Pbca", "property": "band gap", "method": {"name": "HSE06, without phonons or spin–orbit coupling", "program": "dft", "known_error": "We have no test on such magnets, and in our tests on 44 magnetic insulators of 3d metals HSE06 missed the measured gap by 0.7 eV on average."}, "notes": ["HSE06's band edges were sought on its k-mesh, at points where the ground state's bands lie at or near their edges, and where its own levels pointed to a narrower gap. So a place that symmetry doesn't fix is usually taken from those bands, and is only rough.", "Spin–orbit coupling, which is left out, splits a partly filled f shell, and may change this gap markedly.", "Coordinates of k are in the reciprocal axes of the conventional cell.", "The remaining notes are on the crystal's structure and ground state.", "r²SCAN binds trivalent Yb too weakly, by about 0.6 eV for each Yb atom beyond its usual error, and divalent YbCl₂ by 0.4, in our tests against measurement. It also puts Yb's filled 4f levels too high, which narrows the gap of a compound of divalent Yb or closes it.", "r²SCAN can choose the wrong magnetic order, or give one to a crystal that really has none."], "caution": "The crystal's structure or ground state is in some doubt; see the notes after the results.", "values": {"band_gap_eV": 4.41, "gap_type": "direct", "valence_top_at": "near k = (0.33, 0, 0)", "conduction_bottom_at": "near k = (0.33, 0, 0)", "least_direct_gap_eV": 4.41, "band_gap_with_spin_orbit_eV": null}, "structure": {"cell": {"a": 5.304, "b": 15.237, "c": 10.925}, "sites": [["Yb", "8c", 0.0101, 0.0529, 0.1409], ["Bi", "8c", 0.0418, 0.7368, 0.1456], ["Ge", "8c", 0.0049, 0.0956, 0.5978], ["O", "8c", 0.0621, 0.1984, 0.669], ["O", "8c", 0.15, 0.5219, 0.8065], ["O", "8c", 0.1922, 0.6245, 0.0264], ["O", "8c", 0.2008, 0.5605, 0.5415], ["O", "8c", 0.2478, 0.6507, 0.2658]], "relaxed_in": "r²SCAN", "starting_structure": "a measured one from the Crystallography Open Database"}, "ground_state": {"method": "r²SCAN", "program": "dft", "energy_above_hull_meV_per_atom": 0, "band_gap_eV": 1.02, "band_gap_with_spin_orbit_eV": 0.81, "magnetic_order": "antiferromagnetic"}, "notes_on_the_results": {"notes": ["The conduction bands are as low at the zone-boundary point k = (0.5, 0.5, 0), to within 0.01 eV.", "HSE06 with spin–orbit coupling isn't set up here for magnets. The change that the coupling makes in r²SCAN would leave a gap of 4.20 eV, but what it does to this partly filled shell there needn't hold in HSE06.", "The remaining notes are on the crystal's structure and ground state.", "The ground state's band edges weren't searched for again with spin–orbit coupling, so its gap with that may be too wide."]}, "run_times": {"this_property": ["HSE06 single point with band energies (64 atoms, 6 k-points, bands at 2 k-points, spin-polarised): 20 min on 32 vCPUs (AMD EPYC)."]}}